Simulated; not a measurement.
{"formula": "Sr2YNbO6", "space_group": "Pn-3", "property": "spin–orbit splittings at the band edges", "method": {"name": "r²SCAN with spin–orbit coupling", "program": "dft", "known_error": "In our tests on 11 semiconductors with no atom heavier than tellurium, r²SCAN's split-off energies were typically 5% under the measured ones (in Carrier and Wei, arXiv:cond-mat/0403409), while its gaps are usually too narrow, and its spin splittings have had only one test against measurement (Sakano et al., arXiv:1205.3005)."}, "notes": ["The bands, and so the gap, were made self-consistent with spin–orbit coupling, with no atom moved.", "The crystal has an inversion, which with time reversal keeps every level twofold, so no band's spins are split.", "The remaining notes are on the crystal's structure and ground state.", "In a wide-gap oxide of Ti, V, Nb, Ta, Mo or W, the gap in r²SCAN is typically 0 to 15% below the measured edge of absorption, by our tests."], "values": {"r²SCAN_gap_without_the_coupling_eV": 3.75, "r²SCAN_gap_with_the_coupling_eV": 3.72, "valence_top_at": "Γ", "conduction_bottom_at": "Γ", "valence_spin_splitting_meV": 0, "valence_spin_splitting_coefficient_α_eV_Å": 0, "conduction_spin_splitting_meV": 0, "conduction_spin_splitting_coefficient_α_eV_Å": 0}, "measured": ["Measured on Sr2YNbO6 (P21/c): band gap 3.9 eV (powder, diffuse reflectance)."], "structure": {"origin_choice": 2, "cell": {"a": 8.289}, "sites": [["Sr", "2a", 0.25, 0.25, 0.25], ["Sr", "6d", 0.25, 0.75, 0.75], ["Y", "4b", 0, 0, 0], ["Nb", "4c", 0.5, 0.5, 0.5], ["O", "24h", 0.0314, 0.5371, 0.7645]], "relaxed_in": "r²SCAN", "starting_structure": "a calculated one from the Materials Project"}, "ground_state": {"method": "r²SCAN", "program": "dft", "energy_above_hull_meV_per_atom": 24, "magnetic_order": "none"}, "notes_on_the_results": {"notes": ["Without the coupling, the valence edge at Γ is a threefold level. With it, the second pair of levels there lies under 1 meV lower than the first, and the third 10 meV lower. The closest fit to one threefold level has a split-off energy of 10 meV. That doesn't count as a value, since without the coupling another level lies only 242 meV beyond it, and may be among those pairs.", "Without the coupling, the conduction edge isn't a threefold level that lies clear of the other bands, so it gets no split-off energy.", "The remaining notes are on the crystal's structure and ground state.", "The crystal lies 24 meV per atom above another structure of this formula, a measured one (COD 2100265) in space group P2_1/c."]}, "run_times": {"this_property": ["r²SCAN+SOC single point with band energies (40 atoms, 3×3×3 k-mesh, with a search for the band edges over many further k-points): 29 s on 16 vCPUs (AMD EPYC)."]}}